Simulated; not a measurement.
{"formula": "ScNiRu", "space_group": "Imma", "property": "surface energy and work function", "of": {"face": "(1 0 1)", "termination": "half a plane of Ni, with Sc at 0.52 Å beneath it as cut"}, "method": {"name": "r²SCAN on a slab", "program": "dft", "known_error": "In our r²SCAN tests, work functions were 0.2 eV too low on average and up to 0.7 (37 faces of 16 crystals), and five elements' mean surface energies within 21% of measurement; compounds' are untested."}, "notes": ["The slab has no spin, so any moment that Ni would take up at the face is left out.", "The surface stress is rough: in our test on one face of a metal, it went from 0.8 to 1.9 N/m with the mesh and the thickness.", "The cut leaves half of one plane on each side, and a face that ends in a whole plane can have very different values.", "The cut breaks 22.9 Sc–Ni (2.91 to 3.02 Å), 18.3 Sc–Ru (2.90 Å), 13.8 Sc–Sc (3.04 to 3.10 Å), 9.2 Ni–Ru (2.53 Å) and 4.6 Ni–Ni (2.45 Å) bonds per nm², for the two new faces together.", "The slab is bare and stoichiometric. A learned potential (PET-OMat) chose its cut and starting positions, from which r²SCAN relaxed it. A reconstruction may have been missed, and no other thickness was tried."], "structure": {"cell": {"a": 4.893, "b": 4.953, "c": 7.326}, "sites": [["Sc", "4e", 0, 0.25, 0.6268], ["Ni", "4c", 0.25, 0.25, 0.25], ["Ru", "4a", 0, 0, 0]], "relaxed_in": "r²SCAN", "starting_structure": "a calculated one, made by putting other elements into a structure from the Materials Project or the Crystallography Open Database and relaxing it with the learned potential PET-OMat", "slab": {"atoms": 48, "thickness_A": 16.3, "surface_cell": {"a": 5.05, "b": 8.64, "gamma": 91.3}}}, "values": {"surface_energy_J_per_m2": 2.17, "work_function_eV": 3.04, "tensile_surface_stress_averaged_over_directions_N_per_m": 2.8, "outer_atoms_move_out_from_slab_middle_A": {"Ni": -0.11}}, "ground_state": {"method": "r²SCAN", "program": "dft", "energy_above_hull_meV_per_atom": 0, "magnetic_order": "none"}, "notes_on_the_results": {"notes": ["Another cut of this face gives 2.17 J/m², as the mean of its two sides."]}, "run_times": {"this_property": ["The learned potential PET-OMat, first guess at the structure, which DFT may not use (6 atoms): 6 s on 4 vCPUs (Intel Xeon).", "The learned potential PET-OMat, screening and relaxations of candidate slabs, 3 runs (at most 112 atoms): from 48 s (1 face) to 2.8 min (12 faces) on 16 vCPUs (AMD EPYC), summing to 4.5 min.", "r²SCAN relaxation in a fixed cell (24 atoms, 64 k-points, cell with vacuum, 5 steps): 3.7 min on 4 vCPUs (Intel Xeon 6975P-C).", "r²SCAN relaxation in a fixed cell, 2 runs (48 atoms, cell with vacuum, 5 steps): 6 s (32 k-points) and 7 s (40 k-points) on one H100 GPU.", "r²SCAN relaxation in a fixed cell, 4 runs (cell with vacuum): from 34 s (24 atoms, 64 k-points, 4 steps) to 2.4 min (48 atoms, 40 k-points, 5 steps) on 16 vCPUs (AMD EPYC), summing to 5.1 min.", "r²SCAN single point, 5 runs: from 82 s (6 atoms, 1,936 k-points) to 6.2 min (48 atoms, 72 k-points, cell with vacuum) on 4 vCPUs, summing to 18 min.", "r²SCAN single point, 8 runs: from 19 s (6 atoms, 2,376 k-points) to 2.5 min (48 atoms, 84 k-points, cell with vacuum) on 16 vCPUs (AMD EPYC), summing to 9.4 min.", "Together these used 6.5 vCPU-hours and 13 s of an H100.", "These runs were for 7 cuts of its faces together."]}}